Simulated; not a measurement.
{"formula": "Ti2GeO6", "space_group": "P4_2/mnm", "property": "large polarons", "method": {"name": "r²SCAN, by Fröhlich's model and Feynman's solution of it, from the band masses, the Born charges and the vibrations at Γ", "program": "dft", "known_error": "In our tests on six simple semiconductors and halides, the electrons' coupling lay within 20% of the value that follows from measurements in five (listed by Devreese, arXiv:cond-mat/0004497) and was half of it in CuCl (whose measured phonon we took from memory), and holes, edges of d or f bands and compounds of Pb, Bi or Po weren't tested."}, "notes": ["Masses are in electron masses, at the polar phonons' energy from each band edge, and α is the Fröhlich coupling. The model leaves out short-range forces, which can trap a carrier whatever its α.", "The remaining notes are on the crystal's structure and ground state.", "The gap in r²SCAN is typically 20 to 30% too narrow, by our tests."], "caution": "Some of these results are doubtful; see the notes after them.", "structure": {"cell": {"a": 4.534, "c": 8.807}, "sites": [["Ti", "4e", 0, 0, 0.3344], ["Ge", "2a", 0, 0, 0], ["O", "4f", 0.2996, 0.2996, 0], ["O", "8j", 0.3077, 0.3077, 0.3385]], "relaxed_in": "r²SCAN", "starting_structure": "a calculated one from the Alexandria database"}, "values": {"electron_frohlich_coupling": null, "electron_polaron_binding_meV": null, "electron_polaron_mass_m_e": null, "hole_frohlich_coupling": null, "hole_polaron_binding_meV": null, "hole_polaron_mass_m_e": null, "mean_longitudinal_polar_phonon_meV": null}, "ground_state": {"method": "r²SCAN", "program": "dft", "energy_above_hull_meV_per_atom": 34, "magnetic_order": "none"}, "notes_on_the_results": {"notes": ["A vibration at Γ is imaginary, at 38i cm⁻¹, so the crystal would distort. That vibration's kinetic energy is 100% Ti.", "ε∞ is 5.96. What follows is for the undistorted crystal, and leaves out any vibration that stays imaginary with the long wave's own field. By the others, 1/ε∞ − 1/ε₀, as a mean over directions, is 0.153. The longitudinal polar modes that screen most lie between 60 and 99 meV. Of all this, only ε∞ counts as a value.", "Electrons, at Γ: the conductivity mass is 1.3, and α uses ⟨√m⟩² = 1.6. Summed over the polar modes, α is 2.43, and with a mean phonon of 89 meV the length √(ħ/2mω) is 5.2 Å. That is only a few atomic spacings, so the model's values are rough, and the carrier may well trap itself and hop. The polaron is bound by 225 meV, and its mass is 2.4. With the band's anisotropy, the coupling is taken to add to the polaron's mass as α = 2.91 would in a round band. By direction and band, the masses run from about 0.63 to 3.2 or more, so one mass stands for them only roughly. None of these numbers for the electrons counts as a value, since the crystal would distort.", "Holes, at Γ: the conductivity mass is 1.8, and α uses ⟨√m⟩² = 1.8. Summed over the polar modes, α is 2.54, and with a mean phonon of 90 meV the length √(ħ/2mω) is 4.9 Å. The polaron is bound by 236 meV, and its mass is 3.0. So heavy a carrier, with so short a length, may really be a small polaron, which this model doesn't describe. None of these numbers for the holes counts as a value, since the crystal would distort."]}, "run_times": {"this_property": ["r²SCAN DFPT Γ-point phonons, permittivity and Born charges with their ground state (18 atoms, 72 k-points, further k-points of its own for the field's response): 29 s on 16 vCPUs (AMD EPYC).", "r²SCAN single point with band energies (18 atoms, 75 k-points, bands at 49 k-points): 18 s on 4 vCPUs (Intel Xeon).", "Together these used 8.9 vCPU-minutes."]}}